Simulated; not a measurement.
{"title": "an adsorbed PtF₄ taking F from the terrace, and leaving as PtF₅, on Pt(111) with 9 F on the cell's terrace", "sort": "a metal adatom's uptake of a ligand, and its desorption", "process": "chemical etching, by neutral molecules or atoms in a vacuum, with no ions, light or solvent", "equation": "*PtF₄ + *F → PtF₅(g)", "notation": "A star marks an atom or group that is bound to the metal, and (g) one molecule in the gas. The adatom is written with every ligand that touches it, whether or not that also touches the terrace.", "surface": "Pt(111), with one Pt adatom as *PtF₄, and 9 further F on the terrace in each cell (8.4 per nm²). A learned potential relaxed 240 arrangements, and DFT 3 of the lowest that have just those ligands on the adatom, a further F near it and a whole terrace. The lowest that kept those ligands and the terrace in DFT began the search for paths. But the energies count from a form that r²SCAN+rVV10 puts about 0.10 eV lower. It came from a later check, which compared the minima that DFT had already met with any new ones that a learned potential proposed and DFT relaxed, with the further F at any distance. Another may be lower still.", "series": [{"series": "A metal's adatom takes a ligand from the terrace and desorbs (the element that it takes: F; the atoms of that element that it already has: 4; its other ligands, which are O atoms: 0; the atoms of that element on the cell's terrace: 9)", "what_changes": "the metal and its face", "here": "Pt on Pt(111)"}, {"series": "A metal's adatom takes a ligand from the terrace and desorbs (the metal and its face: Pt on Pt(111); the element that it takes: F; its other ligands, which are O atoms: 0; the atoms of that element on the cell's terrace: 9)", "what_changes": "the atoms of that element that it already has", "here": 4}, {"series": "A metal's adatom takes a ligand from the terrace and desorbs (the metal and its face: Pt on Pt(111); the element that it takes: F; the atoms of that element that it already has: 4; its other ligands, which are O atoms: 0)", "what_changes": "the atoms of that element on the cell's terrace", "here": 9}], "method": {"slab": "The slab was cut from the bulk crystal, with 4 atomic layers. The lowest 2 are held at the bulk's places. For this record DFT relaxed all but the 32 held atoms of the slab's 78 (Pt₆₅F₁₃), in a periodic cell of 11.10 by 11.10 Å at 120° (1.07 nm²) that is 25 Å high.", "dft": "Plane-wave PAW DFT, with a cutoff of 570 eV (around which the plane waves fade out), a 3×3 mesh of k-points centred on Γ, Gaussian smearing of 0.2 eV and a dipole correction. Each gas is one molecule in a box, at the same cutoff. Structures were converged on r²SCAN+rVV10's own forces, to 0.03 eV/Å unless a doubt says otherwise, by our optimiser, in which a learned potential only chooses the next point. Each energy is then a single point with a search for lower electronic states, magnetic ones included. The values in rev-vdW-DF2 and RPBE are such single points on r²SCAN+rVV10's structures, and not those methods' own minima or saddles. RPBE has no dispersion term, so can put a state that dispersion binds, as it does a large adsorbed molecule, far too high.", "search": "Paths were searched with the potential PET-MAD (PET-MAD-S 1.6, learned from r²SCAN without spin), with D3(BJ) added. From 8 choices of reacting atoms it relaxed 489 poses with the bonds half made, tried to climb from 72 of them to saddles, and drove the bonds from 40 other starts, and found 40 paths, repeats included. The choices were of these sorts: with F pulled along the terrace; with F pulled off the terrace. 2 of the lowest paths were then tried in DFT. The record gives the lowest, preferring those without side reactions. Each saddle has a negative curvature in DFT, and was followed down on both sides. A lower path, or another reaction altogether, may exist. Beside those counts, a second search from 64 new starts, with another learned potential, offered DFT no further path. A further search with the first potential set a terrace's F down all around the group, and pulled it in from 8 places where it came to rest. That gave no path, or none that looked clearly better, for DFT to follow. The path leaves out a move of over 1 Å on the terrace. So a learned potential tried 228 hops, turns and uptakes, in search of a whole route, with any minima that the terrace's symmetry or an exchange of like atoms relates taken as one. DFT sized 1 route, by a few steps of relaxation at new minima, and across the proposed modes of new saddles.", "zero_point_terms": "They are harmonic, from the vibrations of 9 atoms at and around the reacting bonds, with all the others held.", "warnings": "The optimiser's points go through the program's interface for dynamics, which can warn of a trajectory's energy whenever the search jumps to an unrelated structure. A real change of electronic state at a given structure shows against its single point, and is then listed as a doubt."}, "known_errors": ["This sort of step hasn't been checked against measurements. In a related check of 14 measured bonds of H, O, Cl and I atoms to metals, r²SCAN+rVV10 overbound by a mean 12% (28% in the four with a halogen), where RPBE erred by 5%.", "In 25 such steps whose site and path were searched again, from other seeds and harder, the barrier moved by a mean 0.09 eV (16%). It fell by 0.1 to 0.2 eV in four, and rose by 0.1 to 0.5 eV in six. ", "Energies are electronic ones, extrapolated to no smearing, with no zero-point, thermal or entropy terms and no spin–orbit coupling. They hold for this slab and coverage, and the slab's size wasn't varied for this case.", "The adatom stands for one that a step edge, an ion or earlier etching has supplied, and the cost of making it isn't included. Real metals often etch through a thicker reacted layer, or as dimers and trimers, which weren't calculated."], "doubts": ["The leaving molecule has an open shell, for which semilocal DFT without spin–orbit coupling is less sure. That bears only on the energies to the gas.", "Some of these results are doubtful; see the notes after them."], "reacting_bonds": {"mechanism_searched": "The adatom binds one more F, which may also stay bound to the terrace. The path ends at the adsorbed PtF₅, if that has a minimum, and the desorption is then given only as an energy.", "bonds_to_form": ["Pt65–F71"], "bonds_free_to_break_or_stay": ["Pt64–F71", "Pt60–F71"]}, "outcome": "One saddle was found on the path. The step's largest rise is from the surface before the step to the products apart. The barrier counts from before a move of 2.2 Å to the path's start, whose own saddle wasn't located. At the path's end the new ligand is on 1 terrace atom.", "values": [{"quantity": "barrier", "definition": "The energy of the saddle less that of the surface before the step. The path itself starts 0.08 eV above the latter, and no saddle between those two was converged.", "eV": {"r²SCAN+rVV10": 0.87, "rev-vdW-DF2": 0.69, "RPBE": 0.47}, "agreement": "The slab's 2 methods with dispersion span 0.18 eV, or 21% of r²SCAN+rVV10's value.", "zero_point_term_to_add_eV": {"r²SCAN+rVV10": -0.01}}, {"quantity": "reverse barrier", "definition": "The energy of the saddle less that of the path's end.", "eV": {"r²SCAN+rVV10": 0.49, "rev-vdW-DF2": 0.4, "RPBE": 0.41}, "agreement": "The slab's 2 methods with dispersion span 0.09 eV, or 18% of r²SCAN+rVV10's value.", "zero_point_term_to_add_eV": {"r²SCAN+rVV10": -0.02}}, {"quantity": "largest rise", "definition": "Each method's own largest rise from one state to a later one, between the reactants and the products, among the states that it calculated. In r²SCAN+rVV10 it's from the surface before the step to the products apart.", "eV": {"r²SCAN+rVV10": 3.53, "rev-vdW-DF2": 2.87, "RPBE": 0.86}, "agreement": "The slab's 2 methods with dispersion span 0.66 eV, or 19% of r²SCAN+rVV10's value.", "zero_point_term_to_add_eV": {"r²SCAN+rVV10": -0.01}}, {"quantity": "reaction energy"}, {"quantity": "reaction energy before anything leaves"}, {"quantity": "desorption energy of what leaves", "definition": "The energy of the products apart less that of the path's end. It includes the surface's relaxation afterwards, and no barrier to it was searched for. The path's end may not be the adsorbed product's lowest form.", "eV": {"r²SCAN+rVV10": 3.15, "rev-vdW-DF2": 2.58, "RPBE": 0.8}, "agreement": "The slab's 2 methods with dispersion agree on the sign, and span 0.57 eV, or 18% of r²SCAN+rVV10's value. RPBE, without dispersion, has the same sign as r²SCAN+rVV10.", "zero_point_term_to_add_eV": {"r²SCAN+rVV10": -0.01}}, {"quantity": "reaction energy to the lowest adsorbed product found"}, {"quantity": "desorption energy from the lowest adsorbed product found", "definition": "The energy of the products apart less that of this adsorbed product. No barrier to it was searched for.", "eV": {"r²SCAN+rVV10": 3.26, "rev-vdW-DF2": 2.65, "RPBE": 0.91}, "agreement": "The slab's 2 methods with dispersion agree on the sign, and span 0.61 eV, or 19% of r²SCAN+rVV10's value. RPBE, without dispersion, has the same sign as r²SCAN+rVV10."}], "rate_constants": {"about": "log₁₀ of rates in s⁻¹ over one saddle at one site, by harmonic transition-state theory. Each takes its method's energies, and r²SCAN+rVV10's quantum vibrations of the atoms that the zero-point terms cover, with those under 50 cm⁻¹ raised to that. The spread is that of the methods with dispersion. It isn't the whole error, since tunnelling, other paths, anharmonic motion and the other atoms' entropy are left out. None is given where a barrier is too low for the theory, or from a molecule that the method binds by under 3kT. They haven't been checked against measurements, and aren't rates of growth or etching.", "tables": [{"of": "From the surface before the step over the saddle. The products lie above this saddle, so the whole step can be far slower.", "rates": [{"celsius": 25, "log10_per_second": {"r²SCAN+rVV10": -2.1, "rev-vdW-DF2": 1.0, "RPBE": 4.5}, "spread_in_decades": 3.1}, {"celsius": 250, "log10_per_second": {"r²SCAN+rVV10": 4.2, "rev-vdW-DF2": 5.9, "RPBE": 8.0}, "spread_in_decades": 1.7}, {"celsius": 600, "log10_per_second": {"r²SCAN+rVV10": 7.5, "rev-vdW-DF2": 8.6, "RPBE": 9.8}, "spread_in_decades": 1.1}]}, {"of": "Backwards from the path's end over the saddle.", "rates": [{"celsius": 25, "log10_per_second": {"r²SCAN+rVV10": 4.6, "rev-vdW-DF2": 6.0, "RPBE": 5.8}, "spread_in_decades": 1.4}, {"celsius": 250, "log10_per_second": {"r²SCAN+rVV10": 8.1, "rev-vdW-DF2": 8.9, "RPBE": 8.8}, "spread_in_decades": 0.8}, {"celsius": 600, "log10_per_second": {"r²SCAN+rVV10": 10.0, "rev-vdW-DF2": 10.4, "RPBE": 10.4}, "spread_in_decades": 0.4}]}]}, "notes": ["In the surface after the step the other adsorbed F atoms are in the lowest arrangement that was relaxed for this record, so the energies to the gas include their rearranging."], "states": {"about": "All of these are r²SCAN+rVV10's, unless a key names another method. An atom's number is its place in the cell, and a bonded neighbour is any atom within about 1.3 times the sum of the covalent radii, which at a saddle can be a mere contact. Energies count from the surface before the step, with any arriving gas far away. An imaginary wavenumber is from DFT's curvature along a direction that the optimiser's model gave, so its size is a lower limit. Atoms' moments are Hirshfeld's. Where a molecule has no bound empty level, its LUMO is a state of its box. A d band's centre is taken from 10 eV below the Fermi level to 5 eV above. The dipole is the whole cell's, and is positive where its positive end is on top.", "in_order": [{"state": "the surface before the step", "is": "a minimum", "energy_eV": 0.0, "lengths_Å": {"Pt65–F71": 5.14, "Pt64–F71": 3.22, "Pt60–F71": 1.91}, "bonded_neighbours_Å": {"Pt60": "F71 1.91, 9 Pt at 2.74 to 2.80", "Pt64": "9 Pt at 2.70 to 2.78", "Pt65": "F66 1.91, F67 1.97, F68 1.97, F69 1.98, Pt49 2.53", "F71": "Pt60 1.91"}, "bader_charges_e": {"Pt60": 0.41, "Pt64": 0.11, "Pt65": 1.38, "F71": -0.47}, "work_function_eV": 8.2, "d_band_centres_from_the_fermi_level_eV": {"Pt60": -2.95, "Pt64": -2.53, "Pt65": -2.21}, "dipole_e_Å": -1.39}, {"state": "the path's start", "is": "a minimum", "energy_eV": 0.08, "lengths_Å": {"Pt65–F71": 3.45, "Pt64–F71": 1.91, "Pt60–F71": 3.11}, "other_bonds_since_the_reactants": "Pt60–F76 formed, and Pt50–F70 parted"}, {"state": "the saddle", "is": "a saddle", "energy_eV": 0.87, "lengths_Å": {"Pt65–F71": 2.38, "Pt64–F71": 1.99, "Pt60–F71": 3.37}, "angles_deg": {"Pt64–F71–Pt65": 111, "Pt60–F71–Pt65": 148}, "imaginary_wavenumber_per_cm": 164, "bonded_neighbours_Å": {"Pt60": "F76 2.15, 9 Pt at 2.63 to 2.91", "Pt64": "F71 1.99, 9 Pt at 2.70 to 2.81", "Pt65": "F66 1.89, F68 1.92, F69 1.96, F67 2.00, Pt49 2.54", "F71": "Pt64 1.99"}, "bader_charges_e": {"Pt60": 0.26, "Pt64": 0.32, "Pt65": 1.59, "F71": -0.53}, "work_function_eV": 8.6, "dipole_e_Å": -1.63, "other_bonds_since_the_reactants": "Pt60–F76 formed, and Pt50–F70 and Pt54–F68 parted"}, {"state": "the path's end", "is": "a minimum", "energy_eV": 0.38, "lengths_Å": {"Pt65–F71": 1.98, "Pt64–F71": 2.22, "Pt60–F71": 3.62}, "bonded_neighbours_Å": {"Pt60": "F76 2.14, 9 Pt at 2.63 to 2.89", "Pt64": "F71 2.22, 9 Pt at 2.73 to 2.86", "Pt65": "F66 1.92, F68 1.92, F69 1.96, F71 1.98, F67 1.99, Pt49 2.52", "F71": "Pt65 1.98, Pt64 2.22"}, "bader_charges_e": {"Pt60": 0.26, "Pt64": 0.22, "Pt65": 1.73, "F71": -0.53}, "work_function_eV": 8.89, "dipole_e_Å": -1.8, "other_bonds_since_the_reactants": "Pt60–F76 formed, and Pt50–F70 and Pt54–F68 parted"}, {"state": "the surface after the step", "is": "a minimum", "bonded_neighbours_Å": {"Pt60": "F74 2.15, 8 Pt at 2.62 to 2.80", "Pt64": "F70 2.11, 8 Pt at 2.62 to 2.82"}, "bader_charges_e": {"Pt60": 0.27, "Pt64": 0.28}, "work_function_eV": 7.77, "dipole_e_Å": -1.13}, {"state": "the leaving gas", "is": "a molecule of PtF₅", "lengths_Å": {"Pt65–F71": 1.87}, "bonded_neighbours_Å": {"Pt65": "F66 1.85, F68 1.87, F69 1.87, F67 1.87, F71 1.87", "F71": "Pt65 1.87"}, "bader_charges_e": {"Pt65": 2.24, "F71": -0.47}, "moments_muB": {"molecule": 1.0, "Pt65": 0.5, "F67": 0.13, "F68": 0.13, "F69": 0.13}, "homo_lumo_gap_eV": {"r²SCAN+rVV10": 0.79}}]}, "structures": {"about": "Positions in Å of the reacting groups and the atoms that hold them, with the vacuum along +z. The minima and saddles are r²SCAN+rVV10's. The slab is periodic in its plane, so two bonded atoms may be printed a cell apart.", "the path's start": "Pt49 0.03 6.45 12.67; Pt52 1.33 4.00 12.86; Pt53 2.82 6.41 12.74; Pt54 1.38 8.83 12.82; Pt60 -4.20 3.95 12.73; Pt64 -1.43 4.03 12.75; Pt65 0.74 6.50 15.10; F66 -1.14 6.71 15.38; F67 0.88 4.53 14.98; F68 0.86 8.46 14.96; F69 2.70 6.39 14.82; F71 -1.74 4.15 14.63", "the saddle": "Pt49 0.06 6.39 12.73; Pt52 1.39 3.94 12.82; Pt53 2.75 6.44 12.78; Pt54 1.38 8.80 12.74; Pt60 -4.18 3.94 12.73; Pt64 -1.40 4.00 12.76; Pt65 0.33 5.96 15.22; F66 -0.48 5.39 16.83; F67 1.24 4.20 14.90; F68 -0.49 7.69 15.39; F69 2.09 6.74 14.85; F71 -1.48 4.52 14.67", "the path's end": "Pt49 0.02 6.35 12.64; Pt52 1.39 3.90 12.78; Pt53 2.71 6.41 12.84; Pt54 1.37 8.76 12.75; Pt60 -4.18 3.92 12.75; Pt64 -1.41 3.97 12.82; Pt65 0.26 5.80 15.09; F66 0.35 5.49 16.98; F67 1.30 4.13 14.84; F68 -0.75 7.44 15.24; F69 1.99 6.73 14.99; F71 -1.38 4.70 14.92"}, "notes_on_the_results": {"doubts": ["The program warned of the electronic state or energy of the surface before the step (unconfirmed nonmagnetic state).", "The program warned of the electronic state or energy of the saddle (unconfirmed nonmagnetic state).", "The program warned of the electronic state or energy of the path's end (unconfirmed nonmagnetic state)."]}, "run_times": ["search for an adatom's site with the learned potential PET-MAD and D3(BJ), 2 runs (78 atoms): 925 to 929 s each on 16 vCPUs (AMD EPYC).", "r²SCAN+rVV10 relaxation, with the learned potential PET-MAD choosing the steps, 11 runs (72 to 78 atoms): 191 to 1,131 s each on 16 vCPUs (AMD EPYC, AMD EPYC 9755, Intel Xeon).", "r²SCAN+rVV10 single point, with a search for lower electronic states, 14 runs (72 to 78 atoms): 677 to 3,862 s each on 16 vCPUs (AMD EPYC, AMD EPYC 9755, Intel Xeon, Intel Xeon 6975P-C, Intel Xeon Platinum 8488C).", "r²SCAN+rVV10 relaxations of a molecule in the DFT code, from several shapes and spins (6 atoms): 967 s on 8 vCPUs (AMD EPYC).", "starts for a second search with the learned potential PET-MAD and D3(BJ), 2 runs (78 atoms): 295 to 571 s each on 8 vCPUs (AMD EPYC, Intel Xeon).", "searches for saddles and their ends with a learned potential, and not DFT, 7 runs (78 atoms): 34 to 106 s each on one shared H100.", "single points on a second search's paths with the learned potential PET-MAD and D3(BJ), 2 runs (78 atoms): 129 to 175 s each on 4 vCPUs (AMD EPYC, Intel Xeon).", "search for the step's paths with the learned potential PET-MAD and D3(BJ), 2 runs (78 atoms): 2,611 to 3,460 s each on 16 vCPUs (AMD EPYC).", "r²SCAN+rVV10 search for saddles and their ends in the DFT code, with the learned potential PET-MAD choosing the steps (78 atoms): 1,641 s on 16 vCPUs (AMD EPYC).", "relaxations with the learned potential PET-MAD and D3(BJ) (72 atoms): 356 s on 8 vCPUs (Intel Xeon).", "r²SCAN+rVV10 relaxation of a molecule in the DFT code, with the learned potential PET-MAD choosing the steps, 2 runs (6 atoms): 41 to 89 s each on 8 vCPUs (AMD EPYC).", "r²SCAN+rVV10 single point of a molecule in the DFT code, with a search for lower electronic states, 2 runs (6 atoms): 31 to 102 s each on 8 vCPUs (AMD EPYC, Intel Xeon).", "rev-vdW-DF2 single point of a molecule in the DFT code, with a search for lower electronic states (6 atoms): 46 s on 8 vCPUs (Intel Xeon).", "RPBE single point of a molecule in the DFT code, with a search for lower electronic states (6 atoms): 27 s on 8 vCPUs (Intel Xeon).", "rev-vdW-DF2 single point, with a search for lower electronic states, 2 runs (78 atoms): 1,017 to 1,057 s each on 16 vCPUs (AMD EPYC 9755).", "RPBE single point, with a search for lower electronic states, 2 runs (78 atoms): 951 to 964 s each on 16 vCPUs (AMD EPYC 9755).", "rev-vdW-DF2 single points on 3 structures in the DFT code, with a search for lower electronic states (78 atoms): 2,344 s on 16 vCPUs (AMD EPYC 9755).", "RPBE single points on 3 structures in the DFT code, with a search for lower electronic states (78 atoms): 1,696 s on 16 vCPUs (Intel Xeon).", "r²SCAN+rVV10 force constants by finite differences in the DFT code, 4 runs (72 to 78 atoms): 897 to 4,302 s each on 16 vCPUs (AMD EPYC, AMD EPYC 9755, Intel Xeon).", "r²SCAN+rVV10 force constants by finite differences in the DFT code (6 atoms): 466 s on 8 vCPUs (Intel Xeon).", "search for paths from an adatom's other sides with the learned potential PET-MAD and D3(BJ) (78 atoms): 1,117 s on 16 vCPUs (AMD EPYC).", "relaxations with a learned potential, and not DFT (78 atoms): 1 s on one shared H100.", "r²SCAN+rVV10 rough relaxation of a proposed saddle across its mode in the DFT code, with the learned potential PET-MAD choosing the steps, 3 runs (78 atoms): 298 to 311 s each on 16 vCPUs (AMD EPYC 9755).", "r²SCAN+rVV10 rough relaxation of a proposed minimum in the DFT code, with the learned potential PET-MAD choosing the steps, 2 runs (78 atoms): 265 to 286 s each on 16 vCPUs (AMD EPYC 9755)."]}